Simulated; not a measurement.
{"material": "amorphous SiO₂/largely crystalline HfO₂ with an oxide layer of 75% Sc and 25% Bi", "family": "dipole layers between amorphous silica and largely crystalline hafnia", "design": {"dopant": "Bi", "codopant": "Sc", "share": 75}, "added_cations_1e14_per_cm2": {"Bi": 1.81, "Sc": 5.44}, "method": "Learned potentials made this structure. NEP89 quenched the two films, and PET-MAD relaxed them, and then, with every mass set to 25 u, melted the middle of the stack at 5000 K, held it at 3200 K for 4.5 ps, cooled it to 1400 K in 9 ps and then to 100 K, and relaxed it. r²SCAN at 500 eV (PAW, Γ point, dipole correction) then relaxed it for up to 12 steps, towards 0.12 eV/Å. Atoms tagged 0 stayed where the potentials put them, and those tagged 2 moved as one body. The undoped stacks' and crystalline oxides' values were calculated beforehand in the DFT code, with the same PAW files. A threshold shift is the vacuum step of a blank, which is the same stack with a layer of HfO₂, less this stack's.", "check_against_measurements": "This method missed its check: for six elements, differences between mean shifts were 0.32 V off, where 0.25 was allowed and predicting no change gives 0.44. That supports a large change's direction, and not its size. The other quantities are unchecked. No measured shift was compared for Bi. Measured with Sc alone, in other stacks: −0.05 V for a whole film of its oxide, with fixed charge taken out (Adachi et al., ECS Transactions 11(4), 157, 2007).", "limits": "There is no silicon channel, gate metal or fixed charge, and the layer was put at the interface by hand. The potentials have no explicit long-range electrostatics. PET-MAD's energies favour large dipoles more than r²SCAN's do, so it probably exaggerates differences between layers. The slab's free faces can set its gap. The melt's height is fixed by an assumed volume for each oxide, which the added thickness mostly repeats.", "note": "This is one small glass. Its step scatters from glass to glass by 0.6 to 1.2 V, depending on the layer, so only the mean of many is a prediction. A state's shares are as the DFT code divides it among the atoms, and another division would give other shares.", "zero_of_the_shifts": "The blank only adds HfO₂ to HfO₂, which should shift nothing, yet its vacuum step lies 0.26 ± 0.05 V from that of the stack with no layer, for an unknown cause. So the zero of these shifts is unsure by about that much, and those from the blank were mostly more negative than the measured ones.", "threshold_shift_of_all_cells_V": {"mean": -0.292, "standard_error": 0.066, "cells": 126, "mean_from_the_stack_with_no_layer": -0.022}, "r2SCAN": {"vacuum_step_hafnia_less_silica_eV": -1.875, "slab_gap_eV": 3.645, "highest_filled_state_shares": {"O": 0.78, "Si": 0.01, "Hf": 0.02, "Bi": 0.15, "Sc": 0.04}, "lowest_empty_state_shares": {"O": 0.42, "Si": 0.0, "Hf": 0.16, "Bi": 0.31, "Sc": 0.11}, "threshold_shift_V": 0.021, "largest_force_left_eV_per_angstrom": 0.07, "dopants": {"Bi": {"effective_coordination_number": 4.49, "oxygen_bond_angstrom": 2.249, "share_of_its_oxygens_on_Si": 0.1, "share_of_its_oxygens_on_Hf": 0.7}, "Sc": {"effective_coordination_number": 4.22, "oxygen_bond_angstrom": 2.034, "share_of_its_oxygens_on_Si": 0.57, "share_of_its_oxygens_on_Hf": 0.43}}, "Si_O_Si_bridges": 40, "oxygens_on_one_Si": 16, "O_O_bonds": 0}, "structure_from_the_learned_potentials": {"cell_angstrom": [10.5, 10.5, 29.0], "elements": "O O O O O O O O O O Si O O Si O Si O Si Si Si O O Si O Si Si O O O O O O O O O Si Si Si Si O O O O Si Si Si Si O O O O O O Si O Si Si Si O Si Si O O O Si O O O O O O O Hf O O Hf O O O Hf Hf O Hf O Hf Hf Hf Hf O Hf O O Hf O O O Hf Hf Hf O O O O O O O O O O O O Hf Hf O Hf Hf O O O Hf O O Hf O O O O O Hf O O O O O O Hf O O Hf O O O O Hf Bi O O Bi Sc O Sc O O Sc O O O Sc O Sc O O O Sc", "tags": "00000010100110011001011100111000000101111111001101010010101110101011111111121122221111221121212211222221111222121122121111112121212212212211222211111111111111111111", "positions_angstrom": [[5.554, 1.892, 6.273], [6.562, 4.452, 5.764], [10.26, 9.547, 7.71], [0.335, 1.472, 8.829], [4.855, 10.169, 7.637], [3.696, 0.195, 5.296], [8.176, 6.016, 12.101], [0.95, 10.071, 5.383], [10.111, 4.406, 12.681], [6.982, 8.707, 7.738], [5.445, 3.518, 6.567], [5.512, 8.95, 13.504], [4.105, 1.033, 12.051], [2.313, 3.588, 6.2], [0.058, 5.784, 7.976], [3.486, 7.374, 9.731], [1.476, 1.699, 11.903], [0.138, 5.9, 6.361], [1.889, 1.726, 8.432], [3.78, 4.027, 15.16], [4.656, 7.613, 8.542], [3.752, 6.024, 10.625], [0.632, 6.046, 16.685], [8.018, 3.68, 9.6], [2.177, 0.62, 5.757], [10.296, 10.442, 9.039], [6.766, 3.662, 11.948], [1.886, 9.81, 12.784], [10.015, 0.286, 13.095], [8.821, 9.131, 5.68], [3.919, 3.954, 6.109], [5.776, 3.847, 8.157], [0.394, 7.495, 6.011], [2.238, 0.575, 7.365], [6.264, 9.827, 5.497], [7.374, 10.492, 10.267], [7.304, 8.705, 6.125], [2.987, 1.9, 11.247], [0.821, 5.985, 9.401], [6.723, 7.066, 18.046], [8.653, 0.063, 9.286], [6.39, 5.565, 10.234], [1.974, 7.13, 9.117], [2.771, 4.86, 11.183], [7.601, 5.665, 6.207], [6.919, 4.729, 8.961], [8.518, 0.771, 12.646], [3.422, 5.607, 15.07], [7.612, 5.646, 7.829], [3.567, 8.674, 10.64], [9.173, 5.46, 5.76], [7.905, 10.068, 11.738], [2.057, 3.175, 7.748], [10.387, 9.056, 6.167], [0.41, 10.065, 10.524], [5.102, 0.3, 6.153], [6.721, 5.376, 11.843], [5.566, 8.991, 8.503], [1.62, 4.699, 10.031], [0.806, 0.156, 12.026], [7.646, 2.767, 10.869], [7.103, 7.134, 5.67], [5.719, 5.994, 12.892], [1.957, 2.213, 5.334], [9.792, 5.887, 12.099], [1.336, 4.87, 5.85], [6.121, 9.539, 9.92], [0.051, 6.981, 13.045], [3.516, 3.426, 11.313], [10.219, 6.282, 10.546], [2.872, 1.502, 9.685], [6.713, 1.504, 10.417], [1.227, 3.122, 18.631], [1.311, 7.418, 16.087], [8.653, 9.441, 16.097], [1.376, 7.266, 22.171], [2.188, 5.163, 12.665], [1.581, 10.376, 16.005], [8.376, 5.901, 23.647], [10.126, 4.601, 23.276], [4.879, 2.017, 22.174], [4.879, 5.898, 23.643], [10.265, 5.777, 19.594], [6.907, 4.102, 18.662], [3.303, 0.502, 19.541], [8.434, 8.45, 17.809], [6.624, 9.85, 23.273], [6.629, 4.605, 23.274], [3.597, 10.068, 17.59], [6.706, 0.323, 19.52], [6.625, 8.377, 21.881], [10.035, 2.18, 15.206], [1.375, 2.015, 22.175], [0.479, 5.172, 15.333], [1.375, 8.706, 23.696], [8.374, 0.648, 23.65], [5.02, 8.351, 18.117], [10.274, 0.19, 19.526], [10.124, 9.852, 23.274], [3.127, 3.127, 21.89], [10.126, 3.127, 21.888], [8.373, 8.707, 23.693], [4.88, 3.458, 23.7], [4.921, 9.766, 19.739], [1.262, 7.061, 20.043], [4.878, 7.086, 19.993], [4.898, 1.843, 20.051], [4.873, 0.648, 23.646], [10.126, 8.377, 21.884], [3.126, 8.378, 21.884], [1.552, 5.218, 17.78], [8.376, 7.265, 22.169], [2.965, 5.971, 19.539], [1.34, 1.733, 20.081], [4.875, 7.266, 22.169], [3.127, 4.601, 23.276], [8.478, 9.616, 19.56], [1.377, 5.897, 23.644], [3.186, 7.758, 13.548], [6.512, 5.83, 19.573], [7.376, 1.16, 13.73], [9.85, 3.948, 18.846], [1.722, 6.579, 14.014], [3.139, 7.466, 18.125], [8.377, 3.458, 23.7], [9.835, 6.541, 17.608], [10.124, 5.849, 21.688], [8.409, 1.679, 19.832], [8.376, 2.015, 22.176], [6.675, 9.561, 17.879], [1.376, 3.455, 23.704], [3.119, 0.6, 21.689], [4.546, 4.703, 19.372], [3.126, 5.85, 21.69], [10.122, 0.599, 21.691], [1.83, 8.935, 17.473], [4.876, 8.706, 23.697], [6.623, 0.6, 21.69], [5.059, 3.079, 18.337], [1.684, 9.802, 19.429], [1.373, 0.647, 23.648], [6.628, 5.85, 21.686], [6.629, 3.128, 21.887], [3.125, 9.853, 23.274], [6.263, 9.918, 15.23], [1.57, 4.448, 20.059], [5.139, 8.138, 16.088], [8.377, 2.737, 17.834], [5.484, 2.02, 13.253], [6.392, 1.589, 17.947], [3.128, 1.183, 16.081], [8.433, 6.638, 19.995], [2.46, 2.994, 15.169], [4.886, 7.103, 14.28], [3.051, 2.113, 18.096], [10.436, 1.442, 17.908], [4.561, 3.69, 16.557], [0.53, 3.452, 14.121], [10.364, 9.24, 17.963], [3.779, 9.394, 12.414], [4.789, 3.589, 13.998], [8.856, 2.058, 11.677], [4.669, 0.934, 14.909], [10.151, 0.386, 15.897]]}, "structure_after_r2SCAN": {"cell_angstrom": [10.5, 10.5, 29.0], "elements": "O O O O O O O O O O Si O O Si O Si O Si Si Si O O Si O Si Si O O O O O O O O O Si Si Si Si O O O O Si Si Si Si O O O O O O Si O Si Si Si O Si Si O O O Si O O O O O O O Hf O O Hf O O O Hf Hf O Hf O Hf Hf Hf Hf O Hf O O Hf O O O Hf Hf Hf O O O O O O O O O O O O Hf Hf O Hf Hf O O O Hf O O Hf O O O O O Hf O O O O O O Hf O O Hf O O O O Hf Bi O O Bi Sc O Sc O O Sc O O O Sc O Sc O O O Sc", "tags": "00000010100110011001011100111000000101111111001101010010101110101011111111121122221111221121212211222221111222121122121111112121212212212211222211111111111111111111", "positions_angstrom": [[5.554, 1.892, 6.273], [6.562, 4.452, 5.764], [10.26, 9.547, 7.71], [0.335, 1.472, 8.829], [4.855, 10.169, 7.637], [3.696, 0.195, 5.296], [8.242, 6.194, 12.047], [0.95, 10.071, 5.383], [10.124, 4.513, 12.545], [6.982, 8.707, 7.738], [5.445, 3.518, 6.567], [5.674, 9.01, 13.244], [4.214, 1.095, 11.926], [2.313, 3.588, 6.2], [0.058, 5.784, 7.976], [3.457, 7.443, 9.677], [1.585, 1.764, 11.879], [0.138, 5.9, 6.361], [1.889, 1.726, 8.432], [3.969, 4.14, 14.935], [4.656, 7.613, 8.542], [3.718, 6.143, 10.647], [0.95, 6.205, 16.412], [8.056, 3.674, 9.53], [2.177, 0.62, 5.757], [10.296, 10.442, 9.039], [7.03, 3.715, 11.954], [2.039, 9.865, 12.719], [10.172, 0.289, 13.058], [8.821, 9.131, 5.68], [3.919, 3.954, 6.109], [5.776, 3.847, 8.157], [0.394, 7.495, 6.011], [2.238, 0.575, 7.365], [6.264, 9.827, 5.497], [7.415, 10.494, 10.286], [7.304, 8.705, 6.125], [3.081, 1.958, 11.164], [0.839, 6.038, 9.355], [7.164, 7.231, 17.704], [8.656, 0.088, 9.268], [6.411, 5.55, 10.245], [1.977, 7.172, 9.032], [2.806, 4.89, 11.107], [7.601, 5.665, 6.207], [6.919, 4.729, 8.961], [8.706, 0.818, 12.547], [3.609, 5.719, 14.87], [7.612, 5.646, 7.829], [3.514, 8.817, 10.466], [9.173, 5.46, 5.76], [8.054, 10.073, 11.719], [2.057, 3.175, 7.748], [10.387, 9.056, 6.167], [0.452, 10.08, 10.513], [5.102, 0.3, 6.153], [6.857, 5.409, 11.824], [5.566, 8.991, 8.503], [1.625, 4.757, 9.995], [0.949, 0.192, 11.964], [7.824, 2.788, 10.84], [7.103, 7.134, 5.67], [5.847, 5.938, 12.898], [1.957, 2.213, 5.334], [9.852, 6.017, 12.017], [1.336, 4.87, 5.85], [6.141, 9.572, 9.924], [0.181, 7.088, 12.923], [3.596, 3.482, 11.109], [10.246, 6.41, 10.472], [2.898, 1.466, 9.648], [6.8, 1.528, 10.559], [1.691, 3.273, 18.255], [1.626, 7.566, 15.795], [9.063, 9.532, 15.784], [1.859, 7.434, 21.818], [2.221, 5.06, 12.617], [1.973, 10.467, 15.707], [8.859, 6.069, 23.294], [10.61, 4.769, 22.922], [5.362, 2.185, 21.821], [5.362, 6.066, 23.29], [10.732, 5.916, 19.264], [7.375, 4.278, 18.276], [3.752, 0.68, 19.206], [8.857, 8.606, 17.511], [7.108, 10.018, 22.92], [7.112, 4.773, 22.921], [4.009, 10.226, 17.299], [7.155, 0.516, 19.165], [7.108, 8.546, 21.528], [10.313, 2.266, 14.922], [1.858, 2.184, 21.822], [0.704, 5.29, 15.116], [1.858, 8.874, 23.343], [8.857, 0.816, 23.297], [5.451, 8.514, 17.858], [10.708, 0.37, 19.18], [10.607, 10.02, 22.921], [3.61, 3.295, 21.536], [10.61, 3.296, 21.534], [8.856, 8.875, 23.34], [5.363, 3.626, 23.347], [5.368, 9.951, 19.439], [1.723, 7.219, 19.703], [5.355, 7.248, 19.659], [5.382, 2.029, 19.692], [5.356, 0.816, 23.293], [10.61, 8.545, 21.531], [3.609, 8.547, 21.531], [1.917, 5.43, 17.49], [8.859, 7.434, 21.815], [3.422, 6.114, 19.196], [1.803, 1.914, 19.73], [5.358, 7.434, 21.816], [3.61, 4.769, 22.923], [8.905, 9.801, 19.243], [1.86, 6.065, 23.291], [3.382, 7.773, 13.236], [6.988, 5.986, 19.212], [7.579, 1.303, 13.584], [10.314, 4.101, 18.489], [1.9, 6.691, 13.798], [3.569, 7.62, 17.816], [8.86, 3.626, 23.347], [10.181, 6.71, 17.332], [10.607, 6.017, 21.335], [8.879, 1.854, 19.474], [8.86, 2.183, 21.822], [7.091, 9.726, 17.559], [1.859, 3.623, 23.35], [3.602, 0.768, 21.336], [5.02, 4.886, 18.981], [3.609, 6.018, 21.336], [10.605, 0.767, 21.337], [2.245, 9.076, 17.198], [5.359, 8.874, 23.344], [7.106, 0.768, 21.336], [5.534, 3.254, 17.966], [2.127, 9.985, 19.111], [1.856, 0.815, 23.295], [7.111, 6.018, 21.333], [7.112, 3.296, 21.533], [3.608, 10.021, 22.921], [6.568, 9.968, 14.904], [2.053, 4.586, 19.707], [5.436, 8.262, 15.842], [8.867, 2.9, 17.431], [5.666, 2.094, 13.017], [6.871, 1.766, 17.572], [3.468, 1.293, 15.834], [8.894, 6.807, 19.666], [2.649, 3.139, 15.156], [5.044, 7.2, 14.123], [3.529, 2.276, 17.783], [10.895, 1.608, 17.565], [4.976, 3.861, 16.195], [0.754, 3.591, 13.852], [10.788, 9.39, 17.665], [3.933, 9.471, 12.228], [4.731, 3.583, 13.646], [9.091, 2.048, 11.522], [4.995, 0.981, 14.667], [10.533, 0.42, 15.462]]}, "run_times": ["melt and quench of 2 cells with the learned potential PET-MAD, 64 runs (164 atoms): 3,296 to 5,388 s each on 4 vCPUs (AMD EPYC).", "r²SCAN relaxation, 126 runs (164 atoms): 92 to 1,962 s each on 16 vCPUs (AMD EPYC, Intel Xeon).", "HSE06 single point, 4 runs (164 atoms): 405 to 858 s each on 16 vCPUs (AMD EPYC, Intel Xeon)."]}